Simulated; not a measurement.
{"formula": "Fe(SO4)F", "space_group": "C2/c", "property": "a calculation that gave no result", "of": {"calculation": "a search for hops corrected by DFT", "settings": {"ion": "F", "by": "interstitial", "directions": 1}}, "method": {"name": "a search for hops corrected by DFT, for the crystal as relaxed in r²SCAN+U (U = 2.5 eV on Fe)", "program": "UPET 0.3.1, and the DFT code"}, "notes": ["The remaining notes are on the crystal's structure and ground state.", "In our tests on oxides, the gap in r²SCAN with a U missed measured ones by 0.5 eV on average, and was about as often too wide as too narrow.", "r²SCAN+U can choose the wrong magnetic order, or give one to a crystal that really has none."], "structure": {"cell": {"a": 7.344, "b": 7.092, "c": 7.334, "beta": 119.64}, "sites": [["Fe", "4c", 0.25, 0.25, 0], ["S", "4e", 0, 0.1351, 0.25], ["O", "8f", 0.0975, 0.259, 0.1618], ["O", "8f", 0.1616, 0.0173, 0.4186], ["F", "4e", 0, 0.6665, 0.25]], "relaxed_in": "r²SCAN+U (U = 2.5 eV on Fe)", "starting_structure": "a calculated one from the Materials Project"}, "ground_state": {"method": "r²SCAN+U", "program": "dft", "energy_above_hull_meV_per_atom": 0, "magnetic_order": "antiferromagnetic"}, "notes_on_the_results": {"notes": ["No barrier is given for interstitial F, since DFT didn't settle the saddle in 10 steps from the learned potential's structure. The search ran in the learned potential PET-OMat, in a supercell of 112 atoms that repeats every 10.2 Å, with the crystal's lattice held. The interstitial is made by adding F⁻, against a uniform background charge. As the potential relaxes it in this supercell, without DFT, the interstitial can rest in several forms. Form A is a pair of F atoms 2.21 Å apart that share one F site. Form B, which is 0.09 eV higher, is at (0.26, 0.38, 0.26), with 1 Fe at 1.86 Å, 4 O at 2.38 to 2.78 Å and 2 F at 2.56 to 2.80 Å (1 atom of O has moved 1.1 Å). Form C, which is 0.16 eV higher, is at (0.01, 0.59, 0.04), with 1 Fe at 1.83 Å, 5 O at 2.39 to 2.75 Å and 2 F at 2.36 to 2.76 Å. Form D, which is 0.30 eV higher, is at (0.23, 0.03, 0.64), with 1 Fe at 1.87 Å, 6 O at 2.35 to 2.74 Å, 2 S at 2.58 to 2.96 Å and 1 F at 2.45 Å. In r²SCAN+U, form A is the lowest, and form B is 0.12 eV higher. Energies are counted from the interstitial's lowest form, and the potential's values, in the same supercell, are in brackets. Those values, all of the potential's other figures below and the lengths of the hops come from structures that the potential relaxed and DFT didn't. The interstitial's hops calculated in r²SCAN+U are one from form C to form D, of 2.64 Å, with its saddle at 0.31 eV (0.33); one from form B to form C, of 2.14 Å, at 0.32 eV (0.33); one from form B to form C, of 2.26 Å, at 0.36 eV (0.50); one from form A to form B, in which 2 atoms move together, by 2.56 and 1.04 Å, at 0.41 eV (0.41); one from form A to form D, in which 2 atoms move together, by 2.18 and 1.04 Å, at 0.41 eV (0.41). DFT's steps broke off before they had settled the saddle at 0.36 eV, so that energy is only the last step's, and is no result. For the lowest interstitial and the form that is 0.12 eV higher, DFT's energy is that of a structure which the potential relaxed and DFT didn't. The potential's own energies, on structures that it relaxed and DFT didn't, give 0.33 eV in this supercell. Taken as they stand, DFT's give a path along [101] at 0.32 eV. That figure comes from a run that broke down, so it is no result. The path also needs 2 other kinds of hop, with lower saddles, which only the potential calculated. In the supercell the potential has 0.33 eV for the saddle that limits its own easiest path, and on the same structures, with no atom moved, a second potential, MACE-MPA-0, has 0.31 eV."]}, "run_times": {"this_calculation": ["The learned potential PET-OMat, relaxations and nudged elastic bands for an interstitial's hops, then single points of the smaller cell in MACE-MPA-0 (113 atoms, at least 13 paths, minima and saddles relaxed again with 225 atoms): 60 min on 16 vCPUs (Intel Xeon).", "The learned potential PET-OMat, finite-difference Hessian to precondition DFT's steps, 7 runs (113 atoms): 88 s to 2.2 min each on 4 vCPUs (AMD EPYC), summing to 13 min.", "r²SCAN+U single point, 21 runs (113 atoms, 1 k-point, spin-polarised, charged cell): 14 to 52 s each on 16 vCPUs, summing to 11 min.", "Together these used 20 vCPU-hours."]}}